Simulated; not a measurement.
{"subject": "Diffusion of one Mo adatom at an A step (with a square microfacet) of Pt(111)", "series": ["Adatoms at an A step (with a square microfacet) of Pt(111), in which the adatom changes", "Mo adatoms at an A step (with a square microfacet) of metals' close-packed faces, in which the substrate's metal changes"], "substrate": "The cell has Pt₈₀ and one adatom, in 11.08 × 11.42 Å at 90°, and is 24.5 Å high. It was cut from the fcc crystal (a = 3.918 Å in PBEsol), with close-packed rows along x, and its lowest 40 atoms are held. The slab is the vicinal (3 2 2) face, whose straight steps have no kinks and lie only four or five rows apart. The clean slab was relaxed in each semilocal method, also from one random shake, which found nothing lower by over 0.02 eV. No other reconstruction was tried, whatever the real face does.", "method": {"PBEsol": "Plane-wave PAW in the DFT code, with a cutoff of 420 eV (the middle of a smooth one), 3 × 3 k-points centred on Γ, Gaussian smearing of 0.15 eV extrapolated to zero, and a dipole correction. Spin is collinear, with a free moment. Each site and saddle is converged to 0.03 eV/Å on DFT's own forces, and each saddle's DFT curvature along its path is negative or nearly zero, unless a doubt says otherwise. Forces had an SCF tolerance of 1e-6 eV an atom, which is looser than the default. Each energy had the default, and the program's search for lower electronic states. In a magnetic slab that search keeps the order of the slab's moments.", "r²SCAN+rVV10": "Converged in the same way at its own lattice constant (+0.2%), with a cutoff of 570 eV. PBEsol's points didn't give its barriers, so it had a search of its own, from those paths.", "RPBE": "Converged in the same way at its own lattice constant (+1.9%), with a cutoff of 420 eV. Its points began at PBEsol's, and it had no search of its own for other sites or paths.", "search": "The learned potential PET-MAD-S v1.6.0 and then PET-OMAD-S v1.0.0, corrected to this case's 41 PBEsol points, proposed the structures. From 19 unlike places it found 6 sites and traced 4 paths between sites, and 3 exchanges with one surface atom, of which DFT followed the lowest if it came within about 0.6 eV of the hops. Every energy here is DFT's, but which sites a saddle joins, and the stability of each point in other directions, rest on that corrected potential.", "left_out": "The energies have no zero-point or thermal part, and no spin–orbit coupling. The cell is neutral, and the surface has no defects but those named."}, "known_errors": ["Against 5 measured barriers along steps, r²SCAN+rVV10's median error is 35% (0.27 eV), and against 10 measured Ehrlich–Schwoebel barriers it is 0.15 eV (120% of their mean size), with 0.68 eV the worst. PBEsol's are 39% and 136%, and RPBE's 30% and 98%. Always guessing the median measured value would err by 18% and 0.05 eV (44%), so both miss our marks. It was noticed afterwards that one measured descent probably counts from a trap at the step's brink. Counted so, r²SCAN+rVV10's median error falls to 0.10 eV (85%), which still misses. Real steps have kinks, at which descent can be easier. On flat faces, mostly of metals, r²SCAN+rVV10's barriers have a median error of 26% against 87 measurements, which misses our mark of 20%.", "Against 26 measured adsorption energies of metal atoms, nearly all on metals, r²SCAN+rVV10's median error is 26% (0.53 eV; always guessing the measured median gives 15%), and it binds too strongly in 21. That misses our mark of 10%.", "A harder search from other starts, begun on another potential, was made for 7 random cases of this sort (1 slower one had not ended, and may do worse). It changed none of 27 barriers by over 0.03 eV, and 1 more had a value in only one of the searches. Rearranged structures are only met by chance, and it met one over 0.1 eV below the usual search's lowest in none of those cases.", "In 4 random cases at steps, one more layer with a finer k-mesh and more vacuum changed barriers by a mean of 0.02 eV (4% of their mean size) and at most 0.05 eV, and adsorption energies by a mean of 0.01 eV (1% or less of their mean size) and at most 0.01 eV. It changed one case's Ehrlich–Schwoebel barriers by more, from +0.09 to -0.06 eV by a hop, and from -0.07 to -0.16 by exchange. Wider terraces weren't tried. "], "meanings": "An adsorption energy is from the clean slab and the free atom, and is negative where the atom binds. The terrace's hop runs along the step, between the first and second rows behind the edge's own. A barrier for descending counts from the lowest site at the brink, or from the terrace's if the brink has none. An Ehrlich–Schwoebel barrier is the descent's saddle less that of the terrace's hop. In an exchange the adatom takes the place of an atom of the edge, and pushes it out to the step's foot. Exchange on the terrace and along the foot isn't covered, though on some (100) faces it is the terrace's easier move.", "doubts": ["Some of these results are doubtful; see the notes after them."], "energies_eV": {"barrier for hopping along the step's foot": {"PBEsol": 1.13, "r²SCAN+rVV10": 0.981, "RPBE": 0.988}, "barrier for descending by a hop": {"PBEsol": 1.164, "r²SCAN+rVV10": 0.785, "RPBE": 0.953}, "Ehrlich–Schwoebel barrier, by a hop": {"PBEsol": 0.659, "r²SCAN+rVV10": 0.36, "RPBE": 0.553}, "barrier for descending by exchange": {"PBEsol": 0.143, "r²SCAN+rVV10": 0.029, "RPBE": 0.08}, "Ehrlich–Schwoebel barrier, by exchange": {"PBEsol": -0.363, "r²SCAN+rVV10": -0.395, "RPBE": -0.32}, "energy at the step's foot, from the terrace": {"PBEsol": -1.5}, "adsorption energy at the step's foot": {"PBEsol": -6.832, "r²SCAN+rVV10": -5.808, "RPBE": -5.339}, "adsorption energy in the rearranged structure": {"PBEsol": -7.411}}, "agreement_between_methods": ["The barrier for hopping along the step's foot spans 0.149 eV among these 3 methods, or 14% of their mean size.", "The adsorption energy at the step's foot spans 1.493 eV among these 3 methods, or 25% of their mean size.", "Of descent by a hop and descent by exchange, descent by exchange is lower in PBEsol, r²SCAN+rVV10 and RPBE.", "They agree on the sign of each energy that more than one of them gives."], "sites_and_saddles_in_PBEsol": {"terrace site": {"nearest_neighbours_A": "1 Pt at 2.31, 2 Pt at 2.32", "distance_beyond_the_edge's_row_A": -3.75, "height_over_the_edge's_row_A": 1.67, "most_displaced_atom_of_the_slab": "Pt, by 0.46 Å", "adatom's_Bader_charge_e": 0.98, "adatom's_Hirshfeld_moment_muB": 0.0, "change_in_the_work_function_eV": -0.75, "atoms_around_the_adatom_A": "Mo 0.00 0.00 0.00; Pt 0.00 -2.09 -0.97; Pt -1.59 0.63 -1.57; Pt 1.59 0.63 -1.57; Pt 0.00 2.80 -2.10; Pt -2.77 -1.79 -1.20; Pt 2.77 -1.79 -1.20; Pt 0.00 0.78 -3.97; Pt -1.36 -1.55 -3.51; Pt 1.36 -1.55 -3.51"}, "saddle on the terrace": {"nearest_neighbours_A": "1 Pt at 2.29, 1 Pt at 2.31, 1 Pt at 2.54, 1 Pt at 2.70", "distance_beyond_the_edge's_row_A": -3.4, "height_over_the_edge's_row_A": 1.65, "most_displaced_atom_of_the_slab": "Pt, by 0.57 Å", "adatom's_Bader_charge_e": 0.98, "adatom's_Hirshfeld_moment_muB": 0.0, "change_in_the_work_function_eV": -0.74, "adatom's_rough_share_of_the_motion_along_the_path": 0.71, "atoms_around_the_adatom_A": "Mo 0.00 0.00 0.00; Pt -0.81 -1.83 -1.12; Pt 1.03 1.08 -1.76; Pt -1.88 0.82 -1.50; Pt 2.11 -1.32 -1.05; Pt 0.83 -1.21 -3.53; Pt -0.51 3.18 -2.17; Pt -3.44 -1.50 -1.25; Pt 0.89 -3.80 -0.94; Pt 3.69 0.92 -1.73"}, "site at the brink": {"energy_over_the_terrace_site_eV": -0.237, "nearest_neighbours_A": "2 Pt at 2.32, 1 Pt at 2.34", "distance_beyond_the_edge's_row_A": -0.46, "height_over_the_edge's_row_A": 1.52, "most_displaced_atom_of_the_slab": "Pt, by 0.41 Å", "adatom's_Bader_charge_e": 0.94, "adatom's_Hirshfeld_moment_muB": 0.0, "change_in_the_work_function_eV": -0.8, "atoms_around_the_adatom_A": "Mo 0.00 0.00 0.00; Pt 1.65 -1.03 -1.27; Pt -1.65 -1.03 -1.26; Pt 0.00 1.65 -1.66; Pt 0.00 -0.71 -3.47; Pt 2.75 1.47 -1.70; Pt -2.75 1.47 -1.70"}, "saddle of the descent by a hop": {"energy_over_the_terrace_site_eV": 0.927, "nearest_neighbours_A": "2 Pt at 2.30", "distance_beyond_the_edge's_row_A": 0.87, "height_over_the_edge's_row_A": 1.56, "most_displaced_atom_of_the_slab": "Pt, by 0.29 Å", "adatom's_Bader_charge_e": 0.8, "adatom's_Hirshfeld_moment_muB": 1.92, "cell's_moment_muB": 1.37, "change_in_the_work_function_eV": -0.89, "adatom's_rough_share_of_the_motion_along_the_path": 0.93, "atoms_around_the_adatom_A": "Mo 0.00 0.00 0.00; Pt -1.62 0.43 -1.58; Pt 1.62 0.43 -1.58; Pt 0.00 2.71 -2.00; Pt 0.00 0.56 -3.82; Pt 1.39 -1.76 -3.22; Pt -1.39 -1.76 -3.22"}, "saddle of the descent by exchange": {"energy_over_the_terrace_site_eV": -0.095, "nearest_neighbours_A": "1 Pt at 2.31, 1 Pt at 2.32, 1 Pt at 2.33", "distance_beyond_the_edge's_row_A": -0.34, "height_over_the_edge's_row_A": 1.1, "most_displaced_atom_of_the_slab": "Pt, by 0.82 Å", "adatom's_Bader_charge_e": 1.03, "adatom's_Hirshfeld_moment_muB": 0.0, "change_in_the_work_function_eV": -0.57, "adatom's_rough_share_of_the_motion_along_the_path": 0.37, "atoms_around_the_adatom_A": "Mo 0.00 0.00 0.00; Pt -1.80 -1.19 -0.81; Pt 1.86 -1.10 -0.82; Pt 0.04 1.87 -1.38; Pt 0.04 -0.51 -2.90; Pt -2.71 1.65 -1.33; Pt 2.79 1.65 -1.33; Pt -1.33 -2.94 -2.64; Pt 1.44 -2.93 -2.62"}, "site at the step's foot": {"energy_over_the_terrace_site_eV": -1.5, "nearest_neighbours_A": "2 Pt at 2.45, 2 Pt at 2.52, 1 Pt at 2.59", "distance_beyond_the_edge's_row_A": 2.31, "height_over_the_edge's_row_A": -0.13, "most_displaced_atom_of_the_slab": "Pt, by 0.27 Å", "adatom's_Bader_charge_e": 1.07, "adatom's_Hirshfeld_moment_muB": 0.0, "change_in_the_work_function_eV": -0.41, "atoms_around_the_adatom_A": "Mo 0.00 0.00 0.00; Pt -1.49 -0.05 -1.94; Pt 1.49 -0.05 -1.94; Pt -1.40 2.08 -0.25; Pt 1.40 2.08 -0.25; Pt 0.00 -2.27 -1.26; Pt 0.00 2.36 -2.59; Pt -2.81 -2.37 -1.50; Pt 2.81 -2.37 -1.50"}, "saddle along the step's foot": {"energy_over_the_terrace_site_eV": -0.37, "nearest_neighbours_A": "1 Pt at 2.35, 2 Pt at 2.48, 1 Pt at 2.51", "distance_beyond_the_edge's_row_A": 3.0, "height_over_the_edge's_row_A": -0.28, "most_displaced_atom_of_the_slab": "Pt, by 0.51 Å", "adatom's_Bader_charge_e": 1.06, "adatom's_Hirshfeld_moment_muB": 0.0, "change_in_the_work_function_eV": -0.38, "adatom's_rough_share_of_the_motion_along_the_path": 0.55, "atoms_around_the_adatom_A": "Mo 0.00 0.00 0.00; Pt 0.00 0.69 -2.25; Pt 1.42 -1.62 -1.24; Pt -1.42 -1.62 -1.24; Pt 0.00 2.50 -0.21; Pt -2.80 0.66 -1.85; Pt 2.80 0.66 -1.85; Pt -2.77 2.86 -0.28; Pt 2.78 2.86 -0.28; Pt 0.00 -3.99 -1.04; Pt 0.00 -1.33 -3.94"}, "rearranged structure": {"energy_over_the_terrace_site_eV": -2.08, "nearest_neighbours_A": "1 Pt at 2.53, 1 Pt at 2.54, 1 Pt at 2.58, 1 Pt at 2.65, 1 Pt at 2.66, 1 Pt at 2.69, 1 Pt at 2.75, 1 Pt at 2.76", "distance_beyond_the_edge's_row_A": 0.12, "height_over_the_edge's_row_A": -0.1, "most_displaced_atom_of_the_slab": "Pt, by 2.64 Å, with its neighbours 1 Mo at 2.53, 1 Pt at 2.60, 1 Pt at 2.66, 1 Pt at 2.67 Å", "adatom's_Bader_charge_e": 1.17, "adatom's_Hirshfeld_moment_muB": 0.0, "change_in_the_work_function_eV": -0.19, "atoms_around_the_adatom_A": "Mo 0.00 0.00 0.00; Pt -1.26 -2.10 0.60; Pt -1.34 0.20 -2.15; Pt 1.42 0.21 -2.15; Pt -1.30 2.30 -0.23; Pt 0.15 -2.14 -1.58; Pt 1.37 2.31 -0.21; Pt 2.74 0.04 0.11; Pt -2.75 0.06 0.15; Pt 0.03 2.61 -2.63; Pt 2.86 -2.18 -1.44; Pt -2.81 -2.17 -1.57"}}, "clean_surface": {"work_function_eV": {"PBEsol": 5.7, "r²SCAN+rVV10": 5.69, "RPBE": 5.43}, "largest_Hirshfeld_moment_of_an_atom_muB": {"PBEsol": 0.0, "r²SCAN+rVV10": 0.25, "RPBE": 0.0}}, "free_atom": {"moment_muB": {"PBEsol": 6.0, "r²SCAN+rVV10": 6.0, "RPBE": 6.0}}, "notes_on_the_results": {"doubts": ["The search met a structure in which the atom has gone beneath the surface, or displaced or reacted with its atoms, and which is 0.58 eV lower in PBEsol and 0.49 eV lower in r²SCAN+rVV10. So any barriers are those of a metastable adatom. In PBEsol that structure is the exchange's end.", "In r²SCAN+rVV10 a path between sites leads down into a rearranged structure, on the corrected potential. It wasn't counted as a hop, so the atom may well sink or react before it hops, and no rates are given.", "The separate search in r²SCAN+rVV10 gave a lower barrier for descending by exchange. Its saddle isn't quite PBEsol's, so the difference may be a missed path's, and not the functional's.", "The methods give the adatom unlike spins at its lowest site, with 0.0 μB in PBEsol, 1.2 μB in r²SCAN+rVV10 and 0.6 μB in RPBE.", "The clean slab is magnetic in r²SCAN+rVV10 (up to 0.25 μB on an atom), but not in PBEsol and RPBE. That magnetism may be an error of the functional, which its values then carry."]}, "run_times": ["r²SCAN+rVV10 relaxation of a bulk metal in the DFT code (1 atoms): 10 s on 8 vCPUs (AMD EPYC).", "r²SCAN+rVV10 relaxation of a clean slab (80 atoms): 2,640 s on 16 vCPUs (AMD EPYC).", "PBEsol relaxation of a bulk metal in the DFT code (1 atoms): 7 s on 8 vCPUs (AMD EPYC).", "PBEsol relaxation of a clean slab, 2 runs (80 atoms): 131 to 319 s each on 16 vCPUs (AMD EPYC).", "search for sites and paths on the learned potential PET-MAD-S v1.6.0 (81 atoms): 577 s on 8 vCPUs (AMD EPYC).", "PBEsol single points that steer the search in the DFT code, 7 runs (81 atoms): 111 to 601 s each on 16 vCPUs (AMD EPYC, Intel Xeon, Intel Xeon 6975P-C).", "search for sites and paths on the learned potential PET-OMAD-S v1.0.0, corrected to the DFT points so far, 8 runs (81 atoms): 133 to 567 s each on 8 vCPUs (AMD EPYC, Intel Xeon).", "PBEsol points that settle a minimum, and its search for lower states, in the DFT code, 5 runs (81 atoms): 456 to 866 s each on 16 vCPUs (AMD EPYC, AMD EPYC 9755, Intel Xeon, Intel Xeon 6975P-C).", "PBEsol points that settle a saddle, and its search for lower states, in the DFT code, 4 runs (81 atoms): 752 to 2,837 s each on 16 vCPUs (AMD EPYC, Intel Xeon, Intel Xeon 6975P-C).", "PBEsol single point of a clean slab, with the search for lower states, in the DFT code (80 atoms): 296 s on 16 vCPUs (AMD EPYC).", "PBEsol states of a free atom in the DFT code (1 atoms): 10 s on 8 vCPUs (AMD EPYC).", "PBEsol single points for the adatom's vibrations in the DFT code, 6 runs (81 atoms): 269 to 831 s each on 16 vCPUs (Intel Xeon, Intel Xeon 6975P-C).", "r²SCAN+rVV10 single point of a clean slab, with the search for lower states, in the DFT code (80 atoms): 978 s on 16 vCPUs (AMD EPYC).", "r²SCAN+rVV10 states of a free atom in the DFT code (1 atoms): 34 s on 8 vCPUs (AMD EPYC).", "r²SCAN+rVV10 points that settle a minimum, and its search for lower states, in the DFT code, 3 runs (81 atoms): 1,519 to 6,507 s each on 16 vCPUs (AMD EPYC, Intel Xeon).", "r²SCAN+rVV10 points that settle a saddle, and its search for lower states, in the DFT code (81 atoms): 2,529 s on 16 vCPUs (AMD EPYC).", "r²SCAN+rVV10 points that settle a saddle, and its search for lower states, in the DFT code, 3 runs (81 atoms): 183 to 277 s each on one H100.", "r²SCAN+rVV10 single points that steer the search in the DFT code, 2 runs (81 atoms): 90 to 95 s each on one H100.", "r²SCAN+rVV10 points that settle a minimum, and its search for lower states, in the DFT code (81 atoms): 104 s on one H100.", "RPBE relaxation of a bulk metal in the DFT code (1 atoms): 8 s on 8 vCPUs (AMD EPYC).", "RPBE relaxation of a clean slab, 2 runs (80 atoms): 104 to 449 s each on 16 vCPUs (AMD EPYC).", "RPBE single point of a clean slab, with the search for lower states, in the DFT code (80 atoms): 444 s on 16 vCPUs (AMD EPYC).", "RPBE states of a free atom in the DFT code (1 atoms): 9 s on 8 vCPUs (AMD EPYC).", "RPBE points that settle a minimum, and its search for lower states, in the DFT code, 3 runs (81 atoms): 798 to 1,342 s each on 16 vCPUs (Intel Xeon, Intel Xeon 6975P-C).", "RPBE points that settle a saddle, and its search for lower states, in the DFT code, 4 runs (81 atoms): 502 to 2,084 s each on 16 vCPUs (AMD EPYC, AMD EPYC 9755, Intel Xeon)."]}